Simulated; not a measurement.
{"formula": "NaYTe2", "space_group": "R-3m", "property": "spin–orbit splittings at the band edges", "method": {"name": "r²SCAN with spin–orbit coupling", "program": "dft", "known_error": "In our tests on 11 semiconductors with no atom heavier than tellurium, r²SCAN's split-off energies were typically 5% under the measured ones (in Carrier and Wei, arXiv:cond-mat/0403409), while its gaps are usually too narrow, and its spin splittings have had only one test against measurement (Sakano et al., arXiv:1205.3005)."}, "notes": ["The bands, and so the gap, were made self-consistent with spin–orbit coupling, with no atom moved.", "The crystal has an inversion, which with time reversal keeps every level twofold, so no band's spins are split.", "Coordinates of k are in the reciprocal axes of the conventional cell.", "The remaining notes are on the crystal's structure and ground state.", "The gap in r²SCAN+rVV10 is typically 20 to 30% too narrow, by our tests.", "With spin–orbit coupling a gap in r²SCAN+rVV10 is usually too narrow, so it needn't be nearer the real one than the gap without."], "structure": {"cell": {"a": 4.402, "c": 22.268}, "sites": [["Na", "3a", 0, 0, 0], ["Y", "3b", 0, 0, 0.5], ["Te", "6c", 0, 0, 0.2452]], "relaxed_in": "r²SCAN+rVV10", "starting_structure": "a calculated one, made by putting other elements into a structure from the Materials Project or the Crystallography Open Database and relaxing it with the learned potential PET-OMat"}, "values": {"r²SCAN_gap_without_the_coupling_eV": 1.52, "r²SCAN_gap_with_the_coupling_eV": 1.23, "valence_top_at": "Γ", "conduction_bottom_at": "zone-boundary point k = (0, 0.5, 1)", "valence_split_off_energy_eV": 0.9, "valence_spin_splitting_meV": 0, "valence_spin_splitting_coefficient_α_eV_Å": 0, "conduction_spin_splitting_meV": 0, "conduction_spin_splitting_coefficient_α_eV_Å": 0}, "ground_state": {"method": "r²SCAN+rVV10", "program": "dft", "energy_above_hull_meV_per_atom": 0, "magnetic_order": "none"}, "notes_on_the_results": {"notes": ["Without the coupling, the valence edge at Γ has three levels within 194 meV. With it, the second pair of levels there lies 131 meV lower than the first, and the third 978 meV lower. That fits one threefold level which the crystal field has split, with a split-off energy of 898 meV, though the levels' orbitals weren't examined.", "Without the coupling, the conduction edge isn't a threefold level that lies clear of the other bands, so it gets no split-off energy."]}, "run_times": {"this_property": ["r²SCAN single point, 2 runs (4 atoms): 6 s (75 k-points) and 7 s (338 k-points) on 4 vCPUs (AMD EPYC).", "r²SCAN single point with band energies, 2 runs (4 atoms, 75 k-points): 4 s (bands at 9 k-points) and 6 s (bands at 69 k-points) on 4 vCPUs (AMD EPYC).", "r²SCAN+SOC single point with band energies (4 atoms, 75 k-points, with a search for the band edges over many further k-points): 3 s on 16 vCPUs (AMD EPYC).", "Together these used 2.3 vCPU-minutes."]}}